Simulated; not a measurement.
{"formula": "CsAu3Se2", "space_group": "P-3m1", "property": "surface energy and band edges", "of": {"face": "(0 0 0 1)", "termination": "half a plane of Cs, with Se at 0.92 Å beneath it as cut"}, "method": {"name": "r²SCAN+rVV10 on a slab, with HSE06 for the band edges that are marked so", "program": "dft", "known_error": "In our tests on ten faces, ionisation energies were on average 0.4 eV off in HSE06 and 0.8 in r²SCAN, and up to 1.1 and 1.7 too low (MgO), and seven faces' affinities 0.3 and 0.4 eV off on average, and up to 0.9 and 1.2; the surface energy is untested."}, "notes": ["The cut leaves half of one plane on each side, and a face that ends in a whole plane can have very different values.", "The cut breaks 8.8 Cs–Se (3.74 Å) bonds per nm², for the two new faces together.", "The slab is bare and stoichiometric. A learned potential (PET-OMat) chose its cut and starting positions, from which r²SCAN+rVV10 relaxed it, with its middle held. A reconstruction may have been missed.", "The remaining notes are on the crystal's structure and ground state.", "The gap in r²SCAN+rVV10 is typically 20 to 30% too narrow, by our tests.", "With spin–orbit coupling a gap in r²SCAN+rVV10 is usually too narrow, so it needn't be nearer the real one than the gap without."], "values": {"surface_energy_J_per_m2": 0.27, "ionisation_energy_eV": 3.98, "electron_affinity_eV": 2.02, "ionisation_energy_hse06_eV": 4.32, "electron_affinity_hse06_eV": 1.87, "gap_at_face_eV": 1.96, "tensile_surface_stress_averaged_over_directions_N_per_m": 0.1, "outer_atoms_move_out_from_slab_middle_A": {"Cs": -0.42}}, "structure": {"cell": {"a": 6.282, "c": 5.144}, "sites": [["Cs", "1a", 0, 0, 0], ["Au", "3f", 0.5, 0, 0.5], ["Se", "2d", "1/3", "2/3", 0.1796]], "relaxed_in": "r²SCAN+rVV10", "starting_structure": "a measured one from the Crystallography Open Database", "slab": {"atoms": 48, "thickness_A": 20.6, "surface_cell": {"a": 6.28, "b": 10.88, "gamma": 90.0}}}, "ground_state": {"method": "r²SCAN+rVV10", "program": "dft", "energy_above_hull_meV_per_atom": 0, "magnetic_order": "none"}, "notes_on_the_results": {"notes": ["The values leave out spin–orbit coupling, which takes the crystal's gap from 1.96 to 1.79 eV, and can move both band edges."]}, "run_times": {"this_property": ["The learned potential PET-OMat, first guess at the structure, which DFT may not use (6 atoms): 12 s on 4 vCPUs (AMD EPYC).", "The learned potential PET-OMat, screening and relaxations of candidate slabs, 2 runs (at most 128 atoms): 78 s (1 face) and 9.2 min (12 faces) on 16 vCPUs.", "r²SCAN+rVV10 relaxation in a fixed cell, 4 runs (cell with vacuum): from 34 s (36 atoms, 6 k-points, 5 steps) to 87 s (84 atoms, 4 k-points, 6 steps) on 16 vCPUs (AMD EPYC), summing to 3.9 min.", "r²SCAN+rVV10 single point, 5 runs (cell with vacuum): from 16 s (36 atoms, 4 k-points) to 64 s (84 atoms, 4 k-points) on 16 vCPUs (AMD EPYC), summing to 3.0 min.", "r²SCAN+rVV10 single point, 2 runs (12 atoms): 12 s (32 k-points) and 13 s (40 k-points) on 4 vCPUs (AMD EPYC).", "r²SCAN+rVV10 single point with band energies, 2 runs (bands at 14 k-points, cell with vacuum): 67 s (48 atoms, 8 k-points) and 2.6 min (84 atoms, 4 k-points) on 16 vCPUs (AMD EPYC).", "r²SCAN+rVV10 single point with band energies, 2 runs (6 atoms, bands at 1 k-point): 5 s (48 k-points) and 8 s (80 k-points) on 4 vCPUs (AMD EPYC).", "HSE06 single point with band energies (6 atoms, 80 k-points, bands at 3 k-points): 21 s on 16 vCPUs (AMD EPYC).", "HSE06 single point (36 atoms, 4 k-points, cell with vacuum): 97 s on 16 vCPUs (AMD EPYC).", "Together these used 6.2 vCPU-hours.", "These runs were for 2 cuts of its faces together."]}}